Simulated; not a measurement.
{"formula": "Cs2K3OsO6", "space_group": "C2/m", "property": "magnetic ground state among collinear orders", "method": {"name": "r²SCAN", "program": "dft", "known_error": "On insulators without a U in our tests, it told rightly whether a magnet has a net moment or is an antiferromagnet in 124 of 135, missed measured ordered moments by 0.4 μB on average, and gave an order to 9 of 22 that really have none. Its competing phases and elements may have used any of our builds. Put on one zero, their energies agreed within 0.13 meV per atom in nine of ten, but about one magnetic run in fifty ended in another state."}, "notes": ["The moments are spins alone, and a site's is that within a sphere whose radius is about 0.4 of its atom's shortest bond. That holds only a third to three quarters of a 4d or 5d ion's spin.", "A label such as O2 counts that element's sites, in the structure's order.", "The values with spin–orbit coupling rest on a further run, with no atom moved and the spins started along c. All the others leave it out.", "The magnetic orders were compared without spin–orbit coupling, which is strong on Os, and can change which is lowest."], "caution": "Some of these results are doubtful; see the notes after them.", "values": {"magnetic_order": "antiferromagnetic", "kind_of_order_is_decided_in_this_method": true, "net_moment_μB_per_formula_unit": 0.0, "site_moments_μB": {"Os": [0.4, -0.4], "O2": [0.08, -0.08]}, "with_spin_orbit": {"sizes_of_spin_moments_μB": {"Os": 0.35}}, "without_it_on_the_same_k_points": {"sizes_of_spin_moments_μB": {"Os": 0.4}}, "list_of_orders": [{"order": "the ground state's order (spins opposed in all of the Os–Os pairs at 6.15 Å, none at 6.79 Å and none at 6.90 Å)", "energy_meV_per_magnetic_atom": -4.6}, {"order": "spins opposed in none of the Os–Os pairs at 6.15 Å, all at 6.79 Å and half at 6.90 Å", "energy_meV_per_magnetic_atom": -2.0}, {"order": "parallel spins", "energy_meV_per_magnetic_atom": 0}, {"order": "spins opposed in all of the Os–Os pairs at 6.15 Å, none at 6.79 Å and all at 6.90 Å", "energy_meV_per_magnetic_atom": 0.4}]}, "structure": {"cell": {"a": 6.791, "b": 12.009, "c": 6.145, "beta": 111.74}, "sites": [["Cs", "4g", 0, 0.1695, 0], ["K", "2c", 0, 0, 0.5], ["K", "4h", 0, 0.3512, 0.5], ["Os", "2b", 0, 0.5, 0], ["O", "4i", 0.3326, 0, 0.1814], ["O", "8j", 0.1787, 0.3868, 0.2005]], "relaxed_in": "r²SCAN", "starting_structure": "a calculated one from the Alexandria database"}, "ground_state": {"method": "r²SCAN", "program": "dft", "energy_above_hull_meV_per_atom": 29}, "notes_on_the_results": {"notes": ["By their coarse meshes of k-points, the list's energies can be several meV off.", "Spins are opposed in all of the Os–Os pairs at 6.15 Å and in none at 6.79 Å. The spins form alternating (001) layers, 5.7 Å apart. With its spins parallel, the net moment is 1.00 μB per formula unit, which counts the spin outside the spheres too.", "This is the lowest state found from seven collinear starts. The list's distances and energies, per Os, are from rougher runs with fewer k-points, on the structure relaxed from parallel spins. With the full k-points, and relaxed only where that promised a gain, this state lies 4.6 meV per Os below parallel spins. Relaxing this order promised next to no gain, so its structure is the one to which the parallel start relaxed. The list leaves out further states, from +2.6 up.", "Without a U, the gap in r²SCAN of a compound with moments on an open d shell can be several times too narrow."]}}